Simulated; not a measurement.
{"formula": "Nb3CuN", "space_group": "Cmcm", "property": "optical response and colour of a metal", "method": {"name": "r²SCAN", "program": "dft", "known_error": "In our tests on 21 metals, its reflectance near 633 nm missed the measured one by 4 percentage points in the median, but by 19 to 28 in copper, TiN and AuAl₂, and in an earlier test by 38 in VN."}, "notes": ["The spectrum is that of independent particles, without local fields or spin–orbit coupling. The free electrons' damping isn't calculated, but taken as 0.1 eV. The transitions between bands are smeared by 0.1 eV, and their lifetimes, which would smooth peaks and dips, are left out.", "A reflectance is a flat surface's at normal incidence, and the colour is that of its mirror reflection in daylight. They and ε are means over polarisations. The film is free-standing and has that mean ε, and the sunlight is AM1.5G. The sphere is far smaller than the wavelength, and a value for a range is a mean over photon energy.", "r²SCAN puts the filled d bands of Cu too high, so any transitions from them begin too low, in a true metal by some tenths of an eV.", "The lowest plasmon is taken as the first energy at which ε₁ rises through zero with an ε₂ under 2, or under 5 if that zero is sharp. The strongest peak of energy loss can lie far higher. Over 8 eV ε₁ often grazes zero, so the plasmon can be many eV wide, and another zero could have counted. Its energy hasn't been tested against measurement."], "structure": {"cell": {"a": 3.192, "b": 10.593, "c": 8.351}, "sites": [["Nb", "4c", 0, 0.0497, 0.25], ["Nb", "8f", 0, 0.3663, 0.0479], ["Cu", "4c", 0, 0.7467, 0.25], ["N", "4a", 0, 0, 0]], "relaxed_in": "r²SCAN", "starting_structure": "a calculated one from the Alexandria database"}, "values": {"unscreened_plasma_energy_of_free_electrons_eV": 3.11, "least_unscreened_plasma_energy_over_polarisations_eV": 2.77, "polarisation_of_plasmon_and_onset": "along a", "lowest_plasmon_eV": 18.82, "interband_onset_eV": null, "reflectance_percent": {"450 nm": 53, "550 nm": 56, "633 nm": 57, "650 nm": 57}, "permittivity_at_633_nm": {"ε1": 2.0, "ε2": 27}, "interband_ε2": {"0.5 eV": 59, "0.75 eV": 49, "1 eV": 39, "1.25 eV": 32, "1.5 eV": 30, "2 eV": 26, "3 eV": 16, "5 eV": 11}, "colour_CIELAB": {"L*": 80, "a*": 0, "b*": 3, "C*": 3}, "sunlight_absorbed_by_an_opaque_piece_percent": 42, "daylight_through_a_10_nm_film_percent": 18, "width_of_hyperbolic_range_eV": 0.0, "absorption_of_a_small_sphere_in_water_um2_per_um3": {"400 to 700 nm": 13, "700 to 1350 nm": 4.2}, "mean_interband_ε2_from_800_to_2500_nm": 41}, "ground_state": {"method": "r²SCAN", "program": "dft", "energy_above_hull_meV_per_atom": 69, "magnetic_order": "none"}, "notes_on_the_results": {"notes": ["The free electrons' plasma energy is 3.11 eV (3.5 along a, 3.0 along b and 2.8 along c). The plasmon is given for light polarised along a, where the crystal conducts best. That polarisation's ε₁ first rises through zero at 1.31 eV, but with an ε₂ of 27 that is too damped to count as a plasmon. The lowest zero that is sharp, or has little loss, is the plasmon at 18.82 eV.", "For light polarised along a, the ε₂ of the transitions between bands is already over 1 at 0.3 eV, the lowest energy that is looked at, so no onset is given. A clear window, in which it stays under 1 just above the plasmon, is looked for only where the plasmon lies under 5 eV.", "At 633 nm, depending on the polarisation, it reflects 55% along a, 57% along b and 60% along c, a contrast of 5 points.", "The absorption of a small sphere of it in water has no strong, clear peak between 0.5 and 5 eV, but rises to 49 μm² per μm³ by 5 eV. The sphere's plasmon needs ε₁ near −3.5 and a small ε₂.", "From 2.91 eV to 4.02 eV, ε₁ is negative for one polarisation and positive for another, and that is the widest of several such stretches. But to count as hyperbolic it has to be larger in size than ε₂ in both, and no such range is 0.05 eV wide. Within that stretch it comes nearest at 3.11 eV, where ε is 0.17 + 17i along a, −1.7 + 15i along b and 1.6 + 14i along c."]}, "run_times": {"this_property": ["r²SCAN single point with independent-particle optics (10 atoms, 432 k-points, 216-point k-mesh for the optics, 138 bands, k·p interpolation between the k-points): 2.1 min on 4 vCPUs (Intel Xeon)."]}}